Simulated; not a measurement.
{"series": "The ions of Rh(MeCp)(C2H4)ₙ, in the gas", "what_changes": "the number of C2H4 ligands, n", "about": "These values are gathered from the members' own records, and the series may have further members that aren't given here. A pair of members is compared in the methods that have both. The methods disagree on it if two put it in opposite orders, each by more than any stated margin, and it's otherwise too close to tell if one is within that margin. Signs are counted likewise. A percentage is null where the mean size is within the margin. Agreement between methods doesn't show that they're right.", "quantities": [{"quantity": "the vertical ionisation energy, in eV", "methods_and_checks": ["Single points in PySCF, in a triple-zeta basis with diffuse functions (quadruple zeta for CCSD(T)), on ωB97X-D3(BJ) structures, with a shared spin–orbit shift and, unless the value is vertical, zero-point energy. A member may never have been made. The check that follows covers only the members that are marked as within it. On 24 measured vertical ionisation energies of transition metals' compounds (d⁰ and d¹⁰ halides and oxides, metallocenes and two carbonyls), ωB97M-V is off by a mean of 0.22 eV (2.3%), which passes the limit of 5% that was set beforehand, as do its trends."], "members": [{"member": "Rh(MeCp)", "note": "In the reference determinant of B2GP-PLYP-D3(BJ), Rh(MeCp)⁺ at the neutral's structure is a mixture of spins (⟨S²⟩ is 1.08, against 0.75 for a pure doublet), which makes B2GP-PLYP-D3(BJ) less sure.", "ωB97M-V": 6.48, "PBE0-D3(BJ)": 6.46, "r²SCAN-D4": 6.38, "B2GP-PLYP-D3(BJ)": 6.54, "CCSD(T)": 6.39}, {"member": "Rh(MeCp)(C2H4)", "ωB97M-V": 6.83, "PBE0-D3(BJ)": 6.73, "r²SCAN-D4": 6.67, "B2GP-PLYP-D3(BJ)": 6.87}, {"member": "Rh(MeCp)(C2H4)2", "ωB97M-V": 7.28, "PBE0-D3(BJ)": 7.19, "r²SCAN-D4": 7.17, "B2GP-PLYP-D3(BJ)": 7.28}], "agreement": {"margin": 0.05, "all methods": {"on_each_member's_sign": {"agree": 3, "disagree": 0}, "on_each_pair's_order": {"agree": 3, "disagree": 0}}, "PBE0-D3(BJ) against ωB97M-V": {"on_each_member's_sign": {"agree": 3, "disagree": 0}, "on_each_pair's_order": {"agree": 3, "disagree": 0}, "mean_difference": -0.07, "mean_absolute_difference_as_percent_of_the_mean_size": 1.0, "mean_absolute_difference_in_changes_between_members_as_percent_of_their_mean_size": 10.0}, "r²SCAN-D4 against ωB97M-V": {"on_each_member's_sign": {"agree": 3, "disagree": 0}, "on_each_pair's_order": {"agree": 3, "disagree": 0}, "mean_difference": -0.123, "mean_absolute_difference_as_percent_of_the_mean_size": 1.8, "mean_absolute_difference_in_changes_between_members_as_percent_of_their_mean_size": 7.5}, "B2GP-PLYP-D3(BJ) against ωB97M-V": {"on_each_member's_sign": {"agree": 3, "disagree": 0}, "on_each_pair's_order": {"agree": 3, "disagree": 0}, "mean_difference": 0.0333, "mean_absolute_difference_as_percent_of_the_mean_size": 0.5, "mean_absolute_difference_in_changes_between_members_as_percent_of_their_mean_size": 7.5}}}, {"quantity": "the adiabatic ionisation energy, in eV", "methods_and_checks": ["Single points in PySCF, in a triple-zeta basis with diffuse functions (quadruple zeta for CCSD(T)), on ωB97X-D3(BJ) structures, with a shared spin–orbit shift and, unless the value is vertical, zero-point energy. A member may never have been made. Each ion has the lowest form that any start reached. Other isomers weren't searched for, and may lie lower. The check that follows covers only the members that are marked as within it. On 23 measured adiabatic ionisation energies of transition metals' compounds (small oxides, carbonyls, Cp compounds and three monofluorides), ωB97M-V is off by a mean of 0.22 eV (2.9%), which passes the limit of 5% that was set beforehand, as do its trends."], "members": [{"member": "Rh(MeCp)", "ωB97M-V": 6.3, "PBE0-D3(BJ)": 6.26, "r²SCAN-D4": 6.19, "B2GP-PLYP-D3(BJ)": 6.16, "CCSD(T)": 6.2}, {"member": "Rh(MeCp)(C2H4)", "ωB97M-V": 6.47, "PBE0-D3(BJ)": 6.44, "r²SCAN-D4": 6.43, "B2GP-PLYP-D3(BJ)": 6.57}, {"member": "Rh(MeCp)(C2H4)2", "ωB97M-V": 6.66, "PBE0-D3(BJ)": 6.69, "r²SCAN-D4": 6.69, "B2GP-PLYP-D3(BJ)": 6.89}], "agreement": {"margin": 0.05, "all methods": {"on_each_member's_sign": {"agree": 3, "disagree": 0}, "on_each_pair's_order": {"agree": 3, "disagree": 0}}, "PBE0-D3(BJ) against ωB97M-V": {"on_each_member's_sign": {"agree": 3, "disagree": 0}, "on_each_pair's_order": {"agree": 3, "disagree": 0}, "mean_difference": -0.0133, "mean_absolute_difference_as_percent_of_the_mean_size": 0.5, "mean_absolute_difference_in_changes_between_members_as_percent_of_their_mean_size": 19.4}, "r²SCAN-D4 against ωB97M-V": {"on_each_member's_sign": {"agree": 3, "disagree": 0}, "on_each_pair's_order": {"agree": 3, "disagree": 0}, "mean_difference": -0.04, "mean_absolute_difference_as_percent_of_the_mean_size": 0.9, "mean_absolute_difference_in_changes_between_members_as_percent_of_their_mean_size": 38.9}, "B2GP-PLYP-D3(BJ) against ωB97M-V": {"on_each_member's_sign": {"agree": 3, "disagree": 0}, "on_each_pair's_order": {"agree": 3, "disagree": 0}, "mean_difference": 0.0633, "mean_absolute_difference_as_percent_of_the_mean_size": 2.4, "mean_absolute_difference_in_changes_between_members_as_percent_of_their_mean_size": 102.8}}}, {"quantity": "the adiabatic electron affinity, in eV", "methods_and_checks": ["Single points in PySCF, in a triple-zeta basis with diffuse functions (quadruple zeta for CCSD(T)), on ωB97X-D3(BJ) structures, with a shared spin–orbit shift and, unless the value is vertical, zero-point energy. A member may never have been made. Each ion has the lowest form that any start reached. Other isomers weren't searched for, and may lie lower. The check that follows covers only the members that are marked as within it. On 36 measured adiabatic electron affinities of transition metals' compounds (mostly oxides and carbonyls, with only two halides), ωB97M-V is off by a mean of 0.20 eV (9.8%), which passes the limit of 12% that was set beforehand, as do its trends."], "members": [{"member": "Rh(MeCp)", "ωB97M-V": 0.5, "PBE0-D3(BJ)": 0.62, "r²SCAN-D4": 0.77, "B2GP-PLYP-D3(BJ)": 0.62, "CCSD(T)": 0.76}, {"member": "Rh(MeCp)(C2H4)", "ωB97M-V": 0.96, "PBE0-D3(BJ)": 0.92, "r²SCAN-D4": 0.97, "B2GP-PLYP-D3(BJ)": 0.84}, {"member": "Rh(MeCp)(C2H4)2", "note": "In ωB97M-V the anion lies above the neutral and a free electron, so it's at best metastable.", "ωB97M-V": -0.16, "PBE0-D3(BJ)": -0.18, "r²SCAN-D4": -0.06, "B2GP-PLYP-D3(BJ)": -0.28}], "agreement": {"margin": 0.05, "all methods": {"on_each_member's_sign": {"agree": 3, "disagree": 0}, "on_each_pair's_order": {"agree": 3, "disagree": 0}}, "PBE0-D3(BJ) against ωB97M-V": {"on_each_member's_sign": {"agree": 3, "disagree": 0}, "on_each_pair's_order": {"agree": 3, "disagree": 0}, "mean_difference": 0.02, "mean_absolute_difference_as_percent_of_the_mean_size": 11.1, "mean_absolute_difference_in_changes_between_members_as_percent_of_their_mean_size": 14.3}, "r²SCAN-D4 against ωB97M-V": {"on_each_member's_sign": {"agree": 3, "disagree": 0}, "on_each_pair's_order": {"agree": 3, "disagree": 0}, "mean_difference": 0.127, "mean_absolute_difference_as_percent_of_the_mean_size": 23.5, "mean_absolute_difference_in_changes_between_members_as_percent_of_their_mean_size": 23.2}, "B2GP-PLYP-D3(BJ) against ωB97M-V": {"on_each_member's_sign": {"agree": 3, "disagree": 0}, "on_each_pair's_order": {"agree": 3, "disagree": 0}, "mean_difference": -0.04, "mean_absolute_difference_as_percent_of_the_mean_size": 22.2, "mean_absolute_difference_in_changes_between_members_as_percent_of_their_mean_size": 21.4}}}, {"quantity": "the peak of the total cross section for ionisation by electrons, in Å²", "methods_and_checks": ["The binary-encounter-Bethe (BEB) model, on PySCF's Hartree–Fock orbitals with its threshold moved to DFT's ionisation energy, or on G₀W₀'s levels from ωB97X-D3(BJ). Both have core potentials beyond Ne. On 1 measured peak cross section of a transition metal's compound, BEB on Hartree–Fock's levels is off by 0.30 Å² (2.0%), but that is too few to judge."], "members": [{"member": "Rh(MeCp)", "BEB on Hartree–Fock's levels": 20.1, "BEB on G₀W₀'s levels": 24.1}, {"member": "Rh(MeCp)(C2H4)", "BEB on Hartree–Fock's levels": 24.5, "BEB on G₀W₀'s levels": 29.1}, {"member": "Rh(MeCp)(C2H4)2", "BEB on Hartree–Fock's levels": 29.3, "BEB on G₀W₀'s levels": 34.8}], "agreement": {"BEB on G₀W₀'s levels against BEB on Hartree–Fock's levels": {"on_each_member's_sign": {"agree": 3, "disagree": 0}, "on_each_pair's_order": {"agree": 3, "disagree": 0}, "mean_difference": 4.7, "mean_absolute_difference_as_percent_of_the_mean_size": 19.1, "mean_absolute_difference_in_changes_between_members_as_percent_of_their_mean_size": 16.3}}}, {"quantity": "the mean static electronic polarisability, in Å³", "methods_and_checks": ["ωB97M-V without its VV10 term, in PySCF, with all electrons in x2c-TZVPPall and diffuse functions. The polarisability is the electronic part alone, from the dipole in small static fields. The check that follows covers only the members that are marked as within it. On 16 measured polarisabilities (of hydrides, halides, three metallocenes and OsO4), ωB97M-V is off by a mean of 0.31 Å³ (3.6%), which passes the limit of 6% that was set beforehand, as do its trends."], "members": [{"member": "Rh(MeCp)", "ωB97M-V": 14.7}, {"member": "Rh(MeCp)(C2H4)", "ωB97M-V": 18.6}, {"member": "Rh(MeCp)(C2H4)2", "ωB97M-V": 22.1}]}]}